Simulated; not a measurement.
{"formula": "Sr2H3I", "space_group": "P-3m1", "property": "electric field gradients and quadrupole couplings", "method": {"name": "r²SCAN", "program": "dft", "known_error": "In our tests on 74 crystals, 83 quadrupole couplings of various elements lay typically 10% from the measured ones, and within 25% four times in five, though small ones can be far off."}, "notes": ["The gradients are for atoms at rest. Vzz is the tensor's principal value of largest size. A coupling is the size of eQVzz/h, for the isotope's tabulated quadrupole moment Q (Stone, IAEA, INDC(NDS)-0833, 2021). A site's number counts its element's sites in the structure's order.", "Spin–orbit coupling is left out, which can move the gradients at and beside I. In our tests it moved some heavy elements' by next to nothing, and Bi's in Bi₂Se₃ by over half.", "Our tests had no ²H.", "The remaining notes are on the crystal's structure and ground state.", "The gap in r²SCAN is typically 20 to 30% too narrow, by our tests."], "structure": {"cell": {"a": 4.237, "c": 7.672}, "sites": [["Sr", "2d", "1/3", "2/3", 0.1785], ["H", "1a", 0, 0, 0], ["H", "2d", "1/3", "2/3", 0.8568], ["I", "1b", 0, 0, 0.5]], "relaxed_in": "r²SCAN", "starting_structure": "a calculated one from the Materials Project"}, "values": {"sites": {"Sr": {"Vzz_1e21_V_per_m2": 3.34, "asymmetry": 0.0, "isotope": "87Sr", "quadrupole_coupling_size_MHz": 24.6, "highest_NQR_line_MHz": 4.1}, "H1": {"Vzz_1e21_V_per_m2": -0.031, "asymmetry": 0.0, "isotope": "2H", "quadrupole_coupling_size_MHz": 0.0021, "highest_NQR_line_MHz": 0.0016}, "H2": {"Vzz_1e21_V_per_m2": -0.069, "asymmetry": 0.0, "isotope": "2H", "quadrupole_coupling_size_MHz": 0.0048, "highest_NQR_line_MHz": 0.0036}, "I": {"Vzz_1e21_V_per_m2": 10.4, "asymmetry": 0.0, "Vzz_axis": "along c (towards a neighbouring H)", "isotope": "127I", "quadrupole_coupling_size_MHz": 174, "highest_NQR_line_MHz": 52.1}}}, "ground_state": {"method": "r²SCAN", "program": "dft", "energy_above_hull_meV_per_atom": 2, "magnetic_order": "none"}, "notes_on_the_results": {"notes": ["By Löwdin's projections, I's p orbital along the axis of Vzz holds 1.71 electrons, and the two across it 1.79 each on average. These counts move charge from anions to cations, so they compare only between sites with like neighbours, and to about 0.03 electron. In our tests an imbalance of under 0.2 electron followed the gradient poorly."]}, "run_times": {"this_property": ["r²SCAN single point with electric field gradients (6 atoms, 375 k-points): 4 s on 4 vCPUs (AMD EPYC).", "r²SCAN single point (6 atoms, 375 k-points): 6 s on 4 vCPUs (AMD EPYC).", "Together these used 40 vCPU-seconds."]}}